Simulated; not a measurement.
{"material": "amorphous Nb₂O₅ on monolayer WS₂", "family": "amorphous insulators on monolayer channels", "design": {"channel": "WS2", "host": "Nb", "guest": null, "share": 0.4, "nitrogen": 0}, "what": "one periodic stack of amorphous Nb₂O₅ and monolayer WS₂, with two interfaces", "formula": "Nb32W12H8O84S24", "method": "A stack is periodic, with one perfect trigonal prismatic sheet of 12 formula units between the two faces of a film of the insulator. The film was melted and quenched alone by the learned potential PET-MAD, with every mass set to 25 u, and four hydrogens on each face, which extra anions balance (two H₂O in an oxide). Restraints kept it within 21 Å, the anions apart, and each hydrogen on an anion near its face. That potential, with D3's dispersion, laid the sheet on the film and set the stack's height. Then r²SCAN+rVV10 relaxed its atoms for up to about eight steps at Γ, and r²SCAN at one other k-point lined up the sheet and the film's middle by the potentials at their atoms. The insulator's edges are medians over 6 cells of the glass alone, which PET-MAD quenched and r²SCAN relaxed. They are from PBE0 with 1/ε∞ of exact exchange, in one snapshot of PET-MAD's zero-point and 300 K vibrations. The sheet is cut from the 2H crystal, as r²SCAN+rVV10 relaxes that. Its edges are the free sheet's in HSE06, each moved as spin–orbit coupling moves r²SCAN's. The code is our DFT code, but for the crystal, the spin–orbit shifts and the glass's ε∞, which are VASP's.", "check_against_measurements": {"summary": "This method failed its check, against 20 barriers for holes by photoemission on MoS₂ and WS₂ of one or more layers. A change of insulator was 1.31 eV off (root mean square), where 0.5 was allowed and predicting no change gives 1.28. The values were 1.0 eV off, and the worst, one each of TiO₂ and ZnO, 2.5 eV. Three changes of channel on silica were 0.95 eV off, against 0.57. Six conduction edges by internal photoemission were from 0.4 eV too low to 1.4 eV too high. These figures are from before hydrogen was tethered to the anions in the melt. The channel's gap, which the barrier for electrons subtracts, is unchecked, as are the density, the permittivity and the bonds.", "properties": {}}, "caveats": ["The barriers rest on the dipoles of the film's faces, which the potential and the assumed amount of hydrogen set, and the standard errors leave that out. The potential feels no long-range field, and nothing keeps a film unpolarised. So a stack's barriers are for the film's middle, between faces whose own can differ by 2 eV. An insulator that is grown on a sheet may meet it quite differently, and its screening of the sheet's gap isn't included.", "A stack has a gap if r²SCAN gives it over 0.3 eV at its one k-point. The others are averaged in, and the mean is unsound if they are the majority.", "By our own rule, a cell is partly crystallised if its cations' strongest Bragg peak is over half a perfect crystal's. Glassy ones have 0.15 to 0.4 of it, and some lie between.", "The hybrid's gaps of these glasses can miss those of real films by about 2 eV either way. Silica's is 9.9 eV against a measured 8.9 (Afanas'ev and Stesmans, 2000).", "The quick quench leaves defects in some films, such as molecules of water, or silicon with under four anions."], "this_stack": {"electron_barrier_ev": -0.358, "hole_barrier_ev": 3.537, "r2scan_gap_at_one_k_point_ev": 1.217}, "mean_of_all_stacks": {"electron_barrier_ev": -0.037, "hole_barrier_ev": 3.216, "percent_with_a_gap": 100.0}, "partly_crystallised": false, "strongest_bragg_peak_of_the_cations": 0.251, "closest_pair_across_without_hydrogen": {"atoms": "S–O", "angstrom": 3.0}, "hydrogens_on_no_anion": 0, "oxygens_with_two_or_more_hydrogens": 2, "quench_ps": 15.6, "structure_from_learned_potential": {"lattice_angstrom": [[10.97, 0.0, 0.0], [-5.485, 9.5, 0.0], [0.0, 0.0, 24.792]], "sites_fractional": [["W", 0.1952, 0.67, 0.067], ["S", 0.8617, 0.3372, 0.0042], ["S", 0.863, 0.3378, 0.1303], ["W", 0.3621, 0.004, 0.0677], ["S", 0.028, 0.6703, 0.0044], ["S", 0.0288, 0.6699, 0.13], ["W", 0.1951, 0.1699, 0.0674], ["S", 0.8624, 0.837, 0.0043], ["S", 0.8624, 0.8371, 0.1306], ["W", 0.3618, 0.5026, 0.067], ["S", 0.0285, 0.17, 0.0041], ["S", 0.0286, 0.1709, 0.1303], ["W", 0.529, 0.8385, 0.067], ["S", 0.1961, 0.5032, 0.0045], ["S", 0.1953, 0.5032, 0.1295], ["W", 0.5286, 0.3369, 0.0677], ["S", 0.1952, 0.003, 0.0045], ["S", 0.1947, 0.0033, 0.1306], ["W", 0.697, 0.67, 0.0674], ["S", 0.362, 0.3367, 0.0041], ["S", 0.3615, 0.3375, 0.1305], ["W", 0.862, 0.0035, 0.0675], ["S", 0.5302, 0.6706, 0.0046], ["S", 0.5296, 0.6715, 0.1288], ["W", 0.6954, 0.1703, 0.0675], ["S", 0.3617, 0.8378, 0.0044], ["S", 0.3615, 0.836, 0.1303], ["W", 0.8613, 0.5033, 0.0672], ["S", 0.5289, 0.1704, 0.0044], ["S", 0.5289, 0.1705, 0.1309], ["W", 0.0284, 0.8368, 0.0675], ["S", 0.695, 0.503, 0.0044], ["S", 0.6958, 0.5037, 0.1308], ["W", 0.0282, 0.3363, 0.0669], ["S", 0.6962, 0.0044, 0.0043], ["S", 0.695, 0.0035, 0.1305], ["O", 0.5315, 0.9122, 0.3855], ["Nb", 0.2202, 0.597, 0.8552], ["O", 0.7667, 0.2366, 0.6841], ["O", 0.6196, 0.3326, 0.289], ["Nb", 0.1142, 0.9368, 0.599], ["O", 0.2937, 0.6831, 0.4301], ["Nb", 0.5457, 0.7989, 0.8602], ["Nb", 0.5804, 0.9106, 0.5408], ["O", 0.0469, 0.4532, 0.417], ["O", 0.5672, 0.0462, 0.4889], ["O", 0.5766, 0.8107, 0.4805], ["O", 0.3407, 0.07, 0.2959], ["Nb", 0.3054, 0.6194, 0.2849], ["Nb", 0.478, 0.8125, 0.7318], ["O", 0.6679, 0.6462, 0.6702], ["Nb", 0.9359, 0.999, 0.4653], ["O", 0.869, 0.8969, 0.7266], ["O", 0.6286, 0.4247, 0.443], ["O", 0.8186, 0.9541, 0.2738], ["O", 0.7268, 0.6235, 0.7734], ["O", 0.8238, 0.9338, 0.3977], ["O", 0.1955, 0.8206, 0.4824], ["O", 0.3714, 0.4673, 0.626], ["O", 0.7869, 0.2839, 0.4264], ["Nb", 0.2229, 0.068, 0.35], ["O", 0.8914, 0.2038, 0.3429], ["O", 0.2146, 0.4516, 0.8283], ["O", 0.6151, 0.8727, 0.6809], ["O", 0.7812, 0.4836, 0.8798], ["O", 0.2908, 0.7107, 0.695], ["O", 0.6584, 0.3018, 0.5351], ["O", 0.8786, 0.989, 0.8394], ["Nb", 0.7192, 0.5275, 0.7085], ["Nb", 0.1011, 0.3321, 0.384], ["O", 0.1773, 0.2988, 0.6975], ["O", 0.9141, 0.5903, 0.7111], ["Nb", 0.6885, 0.277, 0.6088], ["O", 0.4713, 0.9808, 0.7362], ["O", 0.3972, 0.8263, 0.5659], ["Nb", 0.0327, 0.1189, 0.7162], ["Nb", 0.8021, 0.8151, 0.8015], ["O", 0.9083, 0.6122, 0.435], ["O", 0.9727, 0.6898, 0.2581], ["O", 0.1335, 0.7714, 0.6075], ["O", 0.4213, 0.5956, 0.728], ["Nb", 0.2804, 0.4203, 0.5594], ["O", 0.0948, 0.2616, 0.5631], ["O", 0.8582, 0.4628, 0.3332], ["O", 0.0311, 0.9158, 0.3315], ["O", 0.3678, 0.2642, 0.3745], ["O", 0.6683, 0.7278, 0.864], ["O", 0.1719, 0.4585, 0.3219], ["O", 0.3049, 0.9822, 0.3924], ["O", 0.64, 0.9873, 0.8764], ["O", 0.527, 0.1671, 0.6485], ["O", 0.303, 0.9808, 0.84], ["O", 0.1162, 0.1792, 0.3363], ["O", 0.8191, 0.7832, 0.4753], ["O", 0.9777, 0.8162, 0.8207], ["O", 0.0935, 0.4723, 0.7206], ["O", 0.6885, 0.0847, 0.5851], ["Nb", 0.2021, 0.668, 0.5669], ["O", 0.9095, 0.258, 0.8778], ["O", 0.4445, 0.6562, 0.3428], ["O", 0.0624, 0.5246, 0.9023], ["O", 0.27, 0.4056, 0.4206], ["O", 0.1407, 0.0493, 0.6552], ["O", 0.1159, 0.6604, 0.8027], ["O", 0.5401, 0.5851, 0.429], ["O", 0.3856, 0.6831, 0.9039], ["O", 0.6641, 0.8248, 0.5851], ["Nb", 0.7526, 0.2677, 0.3477], ["O", 0.1738, 0.6239, 0.2368], ["O", 0.9111, 0.8328, 0.611], ["Nb", 0.0916, 0.6333, 0.4391], ["Nb", 0.4706, 0.7314, 0.4125], ["O", 0.5971, 0.3456, 0.7365], ["O", 0.6361, 0.8481, 0.7837], ["Nb", 0.7432, 0.6322, 0.4293], ["Nb", 0.8997, 0.1689, 0.5847], ["Nb", 0.2416, 0.0064, 0.4827], ["O", 0.164, 0.8528, 0.7265], ["O", 0.1125, 0.7069, 0.3639], ["Nb", 0.4254, 0.3699, 0.4371], ["Nb", 0.9133, 0.0217, 0.3318], ["O", 0.3059, 0.5765, 0.5255], ["O", 0.3909, 0.5543, 0.2368], ["O", 0.0629, 0.573, 0.5162], ["O", 0.1202, 0.0309, 0.4308], ["O", 0.6959, 0.1779, 0.792], ["O", 0.2895, 0.0315, 0.5572], ["O", 0.8951, 0.3306, 0.5924], ["Nb", 0.6178, 0.2222, 0.4641], ["Nb", 0.6117, 0.1789, 0.7242], ["O", 0.566, 0.1797, 0.3823], ["Nb", 0.8159, 0.1266, 0.8315], ["Nb", 0.9475, 0.6726, 0.3271], ["Nb", 0.457, 0.9924, 0.3346], ["Nb", 0.1538, 0.9278, 0.7905], ["Nb", 0.1004, 0.643, 0.7292], ["O", 0.3895, 0.7581, 0.809], ["O", 0.3749, 0.8252, 0.2955], ["Nb", 0.2685, 0.4991, 0.6853], ["O", 0.1798, 0.5313, 0.6161], ["O", 0.9374, 0.1687, 0.7624], ["O", 0.0632, 0.9814, 0.5242], ["O", 0.4151, 0.184, 0.4662], ["O", 0.006, 0.1835, 0.438], ["Nb", 0.7618, 0.8334, 0.6481], ["O", 0.3733, 0.3615, 0.5131], ["O", 0.7227, 0.4482, 0.6364], ["O", 0.7745, 0.6682, 0.3555], ["O", 0.8441, 0.0449, 0.5205], ["O", 0.1448, 0.0844, 0.7688], ["O", 0.6299, 0.1055, 0.2995], ["O", 0.9041, 0.071, 0.6481], ["H", 0.4546, 0.6015, 0.2069], ["H", 0.6208, 0.4183, 0.2986], ["H", 0.5211, 0.2604, 0.2858], ["H", 0.1061, 0.6574, 0.2384], ["H", 0.7564, 0.5257, 0.8509], ["H", 0.9959, 0.4214, 0.8995], ["H", 0.3981, 0.9995, 0.8357], ["H", 0.8826, 0.5339, 0.881]]}, "structure_after_r2scan": {"lattice_angstrom": [[10.97, 0.0, 0.0], [-5.485, 9.5, 0.0], [0.0, 0.0, 24.792]], "sites_fractional": [["W", 0.23, 0.698, 0.0668], ["S", 0.8953, 0.3639, 0.0045], ["S", 0.8968, 0.3652, 0.1311], ["W", 0.3967, 0.0317, 0.0675], ["S", 0.0628, 0.6986, 0.0039], ["S", 0.0639, 0.6984, 0.1302], ["W", 0.23, 0.1981, 0.0673], ["S", 0.8971, 0.8653, 0.0039], ["S", 0.8974, 0.8648, 0.131], ["W", 0.3965, 0.5308, 0.0666], ["S", 0.0626, 0.1973, 0.004], ["S", 0.0634, 0.1979, 0.1309], ["W", 0.5636, 0.8661, 0.0672], ["S", 0.2286, 0.5294, 0.0042], ["S", 0.23, 0.531, 0.1296], ["W", 0.5636, 0.365, 0.0672], ["S", 0.2302, 0.0317, 0.004], ["S", 0.23, 0.0317, 0.1308], ["W", 0.7317, 0.6983, 0.0674], ["S", 0.3967, 0.3642, 0.0036], ["S", 0.3969, 0.365, 0.1304], ["W", 0.8965, 0.0311, 0.0677], ["S", 0.5655, 0.6994, 0.0042], ["S", 0.5641, 0.6987, 0.1295], ["W", 0.7298, 0.1981, 0.0679], ["S", 0.397, 0.8661, 0.0039], ["S", 0.396, 0.8642, 0.1306], ["W", 0.8965, 0.5314, 0.0673], ["S", 0.5636, 0.198, 0.0041], ["S", 0.563, 0.1985, 0.131], ["W", 0.0635, 0.8652, 0.0674], ["S", 0.7303, 0.5316, 0.0038], ["S", 0.7302, 0.5312, 0.1308], ["W", 0.0624, 0.3639, 0.0674], ["S", 0.731, 0.0326, 0.0045], ["S", 0.7298, 0.0314, 0.1311], ["O", 0.5157, 0.8981, 0.3897], ["Nb", 0.2146, 0.5954, 0.8528], ["O", 0.7518, 0.2323, 0.6862], ["O", 0.6121, 0.3119, 0.2832], ["Nb", 0.1055, 0.9308, 0.6002], ["O", 0.2775, 0.6727, 0.4318], ["Nb", 0.5418, 0.7898, 0.8616], ["Nb", 0.5705, 0.903, 0.5415], ["O", 0.0352, 0.4425, 0.4142], ["O", 0.5571, 0.0381, 0.4899], ["O", 0.5653, 0.7997, 0.4823], ["O", 0.3285, 0.0554, 0.2993], ["Nb", 0.3011, 0.6165, 0.2837], ["Nb", 0.4696, 0.8061, 0.7328], ["O", 0.6605, 0.6418, 0.67], ["Nb", 0.9281, 0.9978, 0.4677], ["O", 0.8606, 0.8909, 0.7253], ["O", 0.6154, 0.4138, 0.4444], ["O", 0.7974, 0.9402, 0.2786], ["O", 0.707, 0.6174, 0.7721], ["O", 0.8112, 0.9312, 0.4016], ["O", 0.1779, 0.8043, 0.4857], ["O", 0.363, 0.461, 0.6257], ["O", 0.7777, 0.2721, 0.428], ["Nb", 0.2084, 0.0529, 0.3522], ["O", 0.8855, 0.1968, 0.345], ["O", 0.2037, 0.4508, 0.823], ["O", 0.6113, 0.8737, 0.6835], ["O", 0.7752, 0.4597, 0.8663], ["O", 0.2841, 0.7033, 0.6941], ["O", 0.6472, 0.2927, 0.5361], ["O", 0.8739, 0.9839, 0.8387], ["Nb", 0.7034, 0.5162, 0.7106], ["Nb", 0.0965, 0.3265, 0.3804], ["O", 0.1709, 0.2952, 0.6991], ["O", 0.8958, 0.5763, 0.7123], ["Nb", 0.6721, 0.2688, 0.6108], ["O", 0.454, 0.9694, 0.7373], ["O", 0.3861, 0.8177, 0.5656], ["Nb", 0.0252, 0.1153, 0.7165], ["Nb", 0.7969, 0.8109, 0.8017], ["O", 0.8924, 0.5966, 0.4365], ["O", 0.9541, 0.678, 0.2593], ["O", 0.1182, 0.7578, 0.6071], ["O", 0.4152, 0.591, 0.7282], ["Nb", 0.2664, 0.4141, 0.5596], ["O", 0.0789, 0.2604, 0.5628], ["O", 0.8416, 0.4526, 0.3346], ["O", 0.0165, 0.9044, 0.3323], ["O", 0.3528, 0.2488, 0.3772], ["O", 0.6688, 0.7229, 0.8645], ["O", 0.1676, 0.4457, 0.3192], ["O", 0.2948, 0.9693, 0.3955], ["O", 0.6373, 0.977, 0.8792], ["O", 0.5105, 0.1555, 0.6505], ["O", 0.2954, 0.9722, 0.8355], ["O", 0.1063, 0.1673, 0.3378], ["O", 0.8152, 0.7773, 0.4766], ["O", 0.9682, 0.8037, 0.8177], ["O", 0.0811, 0.465, 0.7163], ["O", 0.6757, 0.0798, 0.5866], ["Nb", 0.1897, 0.6612, 0.5652], ["O", 0.9027, 0.2543, 0.8763], ["O", 0.429, 0.645, 0.345], ["O", 0.0535, 0.5264, 0.8977], ["O", 0.2659, 0.4058, 0.4179], ["O", 0.1342, 0.0486, 0.6543], ["O", 0.1181, 0.666, 0.7975], ["O", 0.5312, 0.5764, 0.4311], ["O", 0.3786, 0.671, 0.9021], ["O", 0.6549, 0.8241, 0.5878], ["Nb", 0.7436, 0.2578, 0.3495], ["O", 0.1629, 0.6176, 0.2399], ["O", 0.9033, 0.8314, 0.611], ["Nb", 0.077, 0.6199, 0.4385], ["Nb", 0.4544, 0.7155, 0.4151], ["O", 0.5801, 0.3348, 0.7387], ["O", 0.63, 0.8427, 0.7849], ["Nb", 0.7334, 0.6256, 0.4318], ["Nb", 0.8854, 0.1655, 0.5865], ["Nb", 0.2306, 0.9935, 0.4833], ["O", 0.1456, 0.8426, 0.7196], ["O", 0.098, 0.699, 0.3645], ["Nb", 0.4137, 0.3595, 0.4381], ["Nb", 0.8998, 0.0097, 0.3344], ["O", 0.2999, 0.5706, 0.5242], ["O", 0.4029, 0.5725, 0.2361], ["O", 0.0515, 0.5547, 0.5155], ["O", 0.1062, 0.0119, 0.431], ["O", 0.6806, 0.1606, 0.792], ["O", 0.28, 0.0194, 0.5579], ["O", 0.881, 0.3269, 0.5962], ["Nb", 0.6075, 0.2146, 0.4652], ["Nb", 0.5951, 0.1692, 0.7258], ["O", 0.5569, 0.1746, 0.3831], ["Nb", 0.8055, 0.1188, 0.8325], ["Nb", 0.9308, 0.6612, 0.3281], ["Nb", 0.4476, 0.9824, 0.3379], ["Nb", 0.1445, 0.9121, 0.7867], ["Nb", 0.0886, 0.6352, 0.7249], ["O", 0.3868, 0.7567, 0.8098], ["O", 0.3684, 0.8174, 0.2976], ["Nb", 0.2629, 0.4948, 0.6847], ["O", 0.1741, 0.5256, 0.6146], ["O", 0.9277, 0.1616, 0.7625], ["O", 0.0592, 0.9823, 0.5255], ["O", 0.4034, 0.1729, 0.4679], ["O", 0.008, 0.1782, 0.4398], ["Nb", 0.7545, 0.8281, 0.6506], ["O", 0.3492, 0.3449, 0.512], ["O", 0.6963, 0.4372, 0.6369], ["O", 0.7644, 0.665, 0.3583], ["O", 0.8306, 0.0399, 0.5216], ["O", 0.1323, 0.0691, 0.7673], ["O", 0.6229, 0.0901, 0.3041], ["O", 0.8979, 0.0711, 0.649], ["H", 0.4647, 0.6203, 0.2054], ["H", 0.6233, 0.4048, 0.2816], ["H", 0.5129, 0.245, 0.2783], ["H", 0.0919, 0.6465, 0.2377], ["H", 0.7535, 0.5281, 0.8517], ["H", 0.9897, 0.423, 0.896], ["H", 0.3871, 0.9816, 0.8307], ["H", 0.8722, 0.5141, 0.8778]]}, "definitions": "The barrier for holes is the channel's valence edge less the insulator's, and that for electrons is the insulator's conduction edge less the channel's. By our own rule, the glass's valence edge passes over one filled level for every 20 anions, which in oxides usually puts it 0.2 to 0.7 eV under the highest, and with nitrogen can put it further. Its conduction edge passes over up to as many empty levels that are spread over fewer than ten atoms.", "run_times": ["r²SCAN and HSE06 on the channel in our DFT code, 2 runs (3 to 12 atoms): 22 to 28 s each on 16 vCPUs (AMD EPYC, Intel Xeon).", "melt, quench and vibrations of the glass with PET-MAD, 6 runs (98 atoms): 1,696 to 1,790 s each on 4 vCPUs (Intel Xeon).", "r²SCAN relaxation of the glass in our DFT code, 6 runs (98 atoms): 217 to 749 s each on 16 vCPUs (AMD EPYC, Intel Xeon).", "levels of the glass in our DFT code, once with HSE06 and twice with dielectric-dependent PBE0, 6 runs (98 atoms): 242 to 459 s each on 16 vCPUs (AMD EPYC).", "melt and quench of the film with PET-MAD, 16 runs (124 atoms): 790 to 2,065 s each on 4 vCPUs (AMD EPYC, Intel Xeon).", "relaxation of the sheet on the film with PET-MAD and D3, 16 runs (160 atoms): 249 to 810 s each on 4 vCPUs (AMD EPYC, Intel Xeon).", "r²SCAN+rVV10 relaxation of the stack in our DFT code, 16 runs (160 atoms): 60 to 149 s each on 16 vCPUs (AMD EPYC, Intel Xeon)."]}